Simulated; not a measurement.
{"formula": "Na4Au2SbAs", "space_group": "Amm2", "property": "effective masses", "method": {"name": "r²SCAN without spin–orbit coupling or phonons, as the bare bands' conductivity masses, averaged over each edge's carriers at 300 K", "program": "The DFT code and BoltzTraP2 26.3.1", "known_error": "In our tests against HSE06 with spin–orbit coupling, r²SCAN's mean masses were 8% off for the electrons of 12 semiconductors and 13% off for the holes of nine, which were mostly too light."}, "notes": ["A carrier's mass is the harmonic mean over directions.", "The distance to the next band is the least at one k-point, among the states within 0.1 eV of the edge.", "Spin–orbit coupling on its heavy atoms can change the masses markedly.", "Coordinates of k are in the reciprocal axes of the conventional cell.", "The remaining notes are on the crystal's structure and ground state.", "With spin–orbit coupling a gap in r²SCAN is usually too narrow, so it needn't be nearer the real one than the gap without."], "caution": "Some of these results are doubtful; see the notes after them.", "values": {"electron_mass_mₑ": 0.2, "electron_masses_by_direction_mₑ": {"along a": 0.087, "along b": 0.49, "along c": 0.76}, "electron_density_of_states_mass_mₑ": 0.45, "effective_density_of_conduction_states_at_300_K_per_cm3": 7.5e+18, "conduction_bottom_at": "Γ", "distance_to_the_next_conduction_band_eV": 0.26, "hole_mass_mₑ": 0.32, "hole_masses_by_direction_mₑ": {"along a": 0.12, "along c": 1.2, "along b": 3.0}, "hole_density_of_states_mass_mₑ": 1.7, "effective_density_of_valence_states_at_300_K_per_cm3": 5.6e+19, "valence_top_at": "near k = (0, 0.06, 0.54)", "distance_to_the_next_valence_band_eV": 0.07}, "structure": {"cell": {"a": 5.787, "b": 9.046, "c": 7.357}, "sites": [["Na", "4d", 0, 0.1744, 0], ["Na", "4e", 0.5, 0.184, 0.3133], ["Au", "4c", 0.2514, 0, 0.677], ["Sb", "2a", 0, 0, 0.3714], ["As", "2b", 0.5, 0, 0.9565]], "relaxed_in": "r²SCAN", "starting_structure": "a calculated one from the Open Quantum Materials Database"}, "ground_state": {"method": "r²SCAN", "program": "dft", "energy_above_hull_meV_per_atom": 5, "magnetic_order": "none"}, "notes_on_the_results": {"notes": ["HSE06 puts the conduction bottom at zone-boundary point k = (0, 1, 0), so the electrons' masses may differ from these.", "HSE06 puts the valence top at zone-boundary point k = (0, 1, 0), so the holes' masses may differ from these.", "The remaining notes are on the crystal's structure and ground state.", "Without spin–orbit coupling, a narrow gap in r²SCAN of a compound of Sb, Te, Hg or Tl can be too wide as well as too narrow."]}, "run_times": {"this_property": ["r²SCAN single point with band energies, 2 runs (8 atoms, 144 k-points): 11 s (bands at 1 k-point) and 21 s (bands at 58 k-points) on 4 vCPUs (Intel Xeon).", "r²SCAN single point with band energies, 5 runs (8 atoms, 144 k-points): from 12 s to 50 s (both of those: bands at 320 k-points) on 16 vCPUs, summing to 2.0 min.", "BoltzTraP2, band interpolation and Boltzmann transport (8 atoms, 4 bands, 800 irreducible k-points): 26 s on 4 vCPUs (AMD EPYC).", "Together these used 36 vCPU-minutes."]}}